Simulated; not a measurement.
{"formula": "BaSrPbCl6", "space_group": "P-31c", "property": "electric field gradients and quadrupole couplings", "method": {"name": "r²SCAN+rVV10", "program": "dft", "known_error": "In our tests on 74 crystals, 83 quadrupole couplings of various elements lay typically 10% from the measured ones, and within 25% four times in five, though small ones can be far off."}, "notes": ["The gradients are for atoms at rest. Vzz is the tensor's principal value of largest size. A coupling is the size of eQVzz/h, for the isotope's tabulated quadrupole moment Q (Stone, IAEA, INDC(NDS)-0833, 2021).", "Spin–orbit coupling is left out, which can move the gradients at and beside Pb. In our tests it moved some heavy elements' by next to nothing, and Bi's in Bi₂Se₃ by over half.", "We haven't compared a gradient at Pb with measurement, so the known error doesn't cover it.", "The remaining notes are on the crystal's structure and ground state.", "Without spin–orbit coupling, the gap in r²SCAN+rVV10 of a halide of Tl or Pb is typically about 10% too narrow.", "With spin–orbit coupling a gap in r²SCAN+rVV10 is usually too narrow, so it needn't be nearer the real one than the gap without."], "caution": "Some of these results are doubtful; see the notes after them.", "structure": {"cell": {"a": 7.448, "c": 12.733}, "sites": [["Ba", "2b", 0, 0, 0], ["Sr", "2c", "1/3", "2/3", 0.25], ["Pb", "2d", "2/3", "1/3", 0.25], ["Cl", "12i", 0.0006, 0.3496, 0.1277]], "relaxed_in": "r²SCAN+rVV10", "starting_structure": "a calculated one from the Alexandria database"}, "values": {"sites": {"Ba": {"Vzz_1e21_V_per_m2": 3.4, "asymmetry": 0.0, "isotope": "137Ba", "quadrupole_coupling_size_MHz": 19.4, "highest_NQR_line_MHz": 9.7}, "Sr": {"Vzz_1e21_V_per_m2": 1.71, "asymmetry": 0.0, "isotope": "87Sr", "quadrupole_coupling_size_MHz": 12.6, "highest_NQR_line_MHz": 2.1}, "Pb": {"Vzz_1e21_V_per_m2": 4.59, "asymmetry": 0.0}, "Cl": {"Vzz_1e21_V_per_m2": 4.3, "asymmetry": 1.0, "isotope": "35Cl", "quadrupole_coupling_size_MHz": 8.5, "highest_NQR_line_MHz": 4.9}}}, "ground_state": {"method": "r²SCAN+rVV10", "program": "dft", "energy_above_hull_meV_per_atom": 104, "magnetic_order": "none"}, "notes_on_the_results": {"notes": ["By Löwdin's projections, Cl's p orbital along the axis of Vzz holds 1.77 electrons, and the two across it 1.87 each on average. These counts move charge from anions to cations, so they compare only between sites with like neighbours, and to about 0.03 electron. In our tests an imbalance of under 0.2 electron followed the gradient poorly.", "Where the asymmetry is near 1, Vzz's sign and axis say little."]}, "run_times": {"this_property": ["r²SCAN+rVV10 single point with electric field gradients (18 atoms, 75 k-points): 12 s on 16 vCPUs (Intel Xeon).", "r²SCAN+rVV10 single point (18 atoms, 75 k-points): 13 s on 16 vCPUs (Intel Xeon).", "Together these used 6.7 vCPU-minutes."]}}